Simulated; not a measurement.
{"formula": "TmPt2", "space_group": "Fd-3m", "property": "relaxed structure and ground state", "method": {"name": "r²SCAN", "program": "VASP 6.6.1", "in_general": "The crystal is relaxed with density functional theory in VASP, a plane-wave PAW code, using r²SCAN, a meta-GGA functional, with spin. DFT starts from a learned potential's guess (PET-MAD or PET-OMat) where that lies near the starting structure, and from the starting structure too where the guess goes far. A few collinear magnetic orders are tried wherever a moment survives, and the relaxation keeps the starting symmetry unless such an order lowers it. All this is at 0 K, for perfectly ordered crystals, without zero-point energy, spin–orbit coupling, a Hubbard U or long-range dispersion forces. VASP gives the energies, forces and stresses, and our own optimiser moves the atoms and the cell, with the stress corrected for the finite cutoff.", "caveats": ["Holding 4f in the core leaves false steps in formation energy. Beyond La's own error against measurement, our sesquioxides in plain r²SCAN are bound too weakly by 0.4 eV for each Pr, 0.2 for Nd and 0.1 for Sm, Gd or Lu, and too strongly by 0.1 for Tb to Er and 0.25 for Tm.", "The steps are smaller in halides and alloys. The energy above competing phases mostly cancels these steps. A frozen 4f shell overstates the lanthanides' contraction. In our r²SCAN tests against measured cells, insulators' volumes were typically 2% too large with Pr or Nd and 1 to 2% too small with Dy to Tm, against 0.5% too large with Y, La or Lu.", "Our PAW files hold the 4f electrons of Tm in the core, as those of a trivalent ion, so its 4f moments and levels are left out unless a method treats that shell by name."]}, "notes": ["Tm is calculated as trivalent, with its 4f electrons held in the core, so their moment and levels are left out.", "Holding 4f in the core leaves false steps in formation energy. Beyond La's own error against measurement, our sesquioxides in plain r²SCAN are bound too weakly by 0.4 eV for each Pr, 0.2 for Nd and 0.1 for Sm, Gd or Lu, and too strongly by 0.1 for Tb to Er and 0.25 for Tm. The steps are smaller in halides and alloys. The energy above competing phases mostly cancels these steps. A frozen 4f shell overstates the lanthanides' contraction. In our r²SCAN tests against measured cells, insulators' volumes were typically 2% too large with Pr or Nd and 1 to 2% too small with Dy to Tm, against 0.5% too large with Y, La or Lu."], "values": {"volume_Å3_per_atom": 18.19, "density_g_per_cm3": 17.02, "band_gap_eV": 0.0, "magnetic_order_without_4f_moments": "none"}, "structure": {"origin_choice": 2, "cell": {"a": 7.586}, "sites": [["Tm", "8a", 0.125, 0.125, 0.125], ["Pt", "16d", 0.5, 0.5, 0.5]], "relaxed_in": "r²SCAN", "starting_structure": "a measured one from the Crystallography Open Database", "before_relaxation": {"space_group": "Fd-3m", "origin_choice": 2, "cell": {"a": 7.556}, "sites": [["Tm", "8a", 0.125, 0.125, 0.125], ["Pt", "16d", 0.5, 0.5, 0.5]]}}, "measured": ["Measured at an unlisted temperature: a = 7.556 Å (Moriarty et al., Acta Crystallographica 21, 840, 1966; COD 2310232). The relaxed volume is 1.2% larger."], "notes_on_the_results": {"notes": ["Relaxed TmPt₂: space group Fd-3m, 6 atoms in the primitive cell, 18.19 Å³ per atom, 17.02 g/cm³", "Neighbours: Tm has 12 Pt at 3.14 Å and 4 Tm at 3.28 Å. Pt has 6 Pt at 2.68 Å and 6 Tm at 3.14 Å [icosahedron].", "Formation energy: −1.201 eV per atom, from hcp Tm (space group P6_3/mmc; taken without spin, though weak 5d moments would lower it by about 25 meV per atom) and fcc Pt (space group Fm-3m).", "Magnetism: no moments. No lower state came from starting with parallel spins. Tm's 4f moment is left out, since its 4f electrons are held in the core.", "Band gap (r²SCAN): none, so it is a metal. The density of states at the Fermi level, averaged over about 0.1 eV, is 0.56 per eV per atom."]}, "run_times": {"this_calculation": ["VASP, r²SCAN single point, 4 runs (6 atoms): from 63 s (432 k-points) to 2.2 min (6×6×6 k-mesh, spin-polarised, light settings) on 4 vCPUs (AMD EPYC), summing to 5.8 min.", "The learned potential PET-OMat, finite-difference Hessian to precondition DFT's relaxation (6 atoms): 11 s on 4 vCPUs (AMD EPYC).", "VASP, r²SCAN relaxation (6 atoms, 6×6×6 k-mesh, 2 steps): 2.4 min on 4 vCPUs (AMD EPYC).", "VASP, r²SCAN single point with band energies (6 atoms, 432 k-points, bands at 45 k-points): 3.0 min on 4 vCPUs (AMD EPYC).", "Together these used 45 vCPU-minutes."]}}